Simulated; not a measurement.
{"formula": "LaNi4Zn2", "space_group": "I4/mmm", "property": "optical response and colour of a metal", "method": {"name": "r²SCAN", "program": "dft", "known_error": "In our tests on 21 metals, its reflectance near 633 nm missed the measured one by 4 percentage points in the median, but by 19 to 28 in copper, TiN and AuAl₂, and in an earlier test by 38 in VN."}, "notes": ["The spectrum is that of independent particles, without local fields or spin–orbit coupling. The free electrons' damping isn't calculated, but taken as 0.1 eV. The transitions between bands are smeared by 0.1 eV, and their lifetimes, which would smooth peaks and dips, are left out.", "A reflectance is a flat surface's at normal incidence, and the colour is that of its mirror reflection in daylight. They and ε are means over polarisations. The film is free-standing and has that mean ε, and the sunlight is AM1.5G. The sphere is far smaller than the wavelength, and a value for a range is a mean over photon energy.", "r²SCAN misplaces the f levels of La, so the transitions from or to them are unreliable.", "The lowest plasmon is taken as the first energy at which ε₁ rises through zero with an ε₂ under 2, or under 5 if that zero is sharp. The strongest peak of energy loss can lie far higher. Over 8 eV ε₁ often grazes zero, so the plasmon can be many eV wide, and another zero could have counted. Its energy hasn't been tested against measurement."], "structure": {"cell": {"a": 6.249, "c": 5.07}, "sites": [["La", "2a", 0, 0, 0], ["Ni", "8h", 0.3079, 0.3079, 0], ["Zn", "4d", 0, 0.5, 0.25]], "relaxed_in": "r²SCAN", "starting_structure": "a calculated one from the Alexandria database"}, "values": {"unscreened_plasma_energy_of_free_electrons_eV": 3.79, "least_unscreened_plasma_energy_over_polarisations_eV": 2.86, "polarisation_of_plasmon_and_onset": "across c", "lowest_plasmon_eV": 13.32, "interband_onset_eV": null, "reflectance_percent": {"450 nm": 56, "550 nm": 59, "633 nm": 61, "650 nm": 62}, "permittivity_at_633_nm": {"ε1": -7.4, "ε2": 21}, "interband_ε2": {"0.5 eV": 69, "0.75 eV": 46, "1 eV": 52, "1.25 eV": 46, "1.5 eV": 34, "2 eV": 20, "3 eV": 12, "5 eV": 6.5}, "plasmonic_quality_−ε1/ε2_at_633_nm": 0.36, "colour_CIELAB": {"L*": 82, "a*": -1, "b*": 3, "C*": 4}, "sunlight_absorbed_by_an_opaque_piece_percent": 36, "daylight_through_a_10_nm_film_percent": 22, "width_of_hyperbolic_range_eV": 0.0, "absorption_of_a_small_sphere_in_water_um2_per_um3": {"400 to 700 nm": 16, "700 to 1350 nm": 3.9}, "mean_interband_ε2_from_800_to_2500_nm": 47}, "ground_state": {"method": "r²SCAN", "program": "dft", "energy_above_hull_meV_per_atom": 114, "magnetic_order": "none"}, "notes_on_the_results": {"notes": ["The free electrons' plasma energy is 3.79 eV (4.2 across c and 2.9 along c). The plasmon is given for light polarised across c, where the crystal conducts best. That polarisation's ε₁ first rises through zero at 0.70 eV, but with an ε₂ of 53 that is too damped to count as a plasmon. The lowest zero that is sharp, or has little loss, is the plasmon at 13.32 eV.", "For light polarised across c, the ε₂ of the transitions between bands is already over 1 at 0.3 eV, the lowest energy that is looked at, so no onset is given. A clear window, in which it stays under 1 just above the plasmon, is looked for only where the plasmon lies under 5 eV.", "At 633 nm, by axis, ε is −10 + 22i across c and −1.7 + 18i along c. Depending on the polarisation, it reflects 65% across c and 54% along c, a contrast of 12 points by the unrounded values.", "The absorption of a small sphere of it in water has no strong, clear peak between 0.5 and 5 eV, but rises to 80 μm² per μm³ by 5 eV. The sphere's plasmon needs ε₁ near −3.5 and a small ε₂.", "From 0.71 eV to 1.09 eV, ε₁ is negative for one polarisation and positive for another, and that is the widest of several such stretches. But to count as hyperbolic it has to be larger in size than ε₂ in both, and no such range is 0.05 eV wide. Within that stretch it comes nearest at 0.81 eV, where ε is 8.5 + 53i across c and −6.9 + 41i along c."]}, "run_times": {"this_property": ["r²SCAN single point with independent-particle optics (7 atoms, 9×9×9 k-mesh, 119 bands, k·p interpolation between the k-points): 94 s on 4 vCPUs (Intel Xeon)."]}}